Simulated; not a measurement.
{"formula": "MgIrAl", "space_group": "P-62m", "property": "optical response and colour of a metal", "method": {"name": "r²SCAN", "program": "dft", "known_error": "In our tests on 21 metals, its reflectance near 633 nm missed the measured one by 4 percentage points in the median, but by 19 to 28 in copper, TiN and AuAl₂, and in an earlier test by 38 in VN."}, "notes": ["The spectrum is that of independent particles, without local fields or spin–orbit coupling. The free electrons' damping isn't calculated, but taken as 0.1 eV. The transitions between bands are smeared by 0.1 eV, and their lifetimes, which would smooth peaks and dips, are left out.", "A reflectance is a flat surface's at normal incidence, and the colour is that of its mirror reflection in daylight. They and ε are means over polarisations. The film is free-standing and has that mean ε, and the sunlight is AM1.5G. The sphere is far smaller than the wavelength, and a value for a range is a mean over photon energy. The dip is the lowest clear local minimum from 390 to 750 nm, and its place is only rough.", "The lowest plasmon is taken as the first energy at which ε₁ rises through zero with an ε₂ under 2, or under 5 if that zero is sharp. The strongest peak of energy loss can lie far higher. Over 8 eV ε₁ often grazes zero, so the plasmon can be many eV wide, and another zero could have counted. Its energy hasn't been tested against measurement."], "values": {"unscreened_plasma_energy_of_free_electrons_eV": 4.75, "least_unscreened_plasma_energy_over_polarisations_eV": 4.57, "polarisation_of_plasmon_and_onset": "along c", "lowest_plasmon_eV": 17.97, "interband_onset_eV": null, "reflectance_percent": {"450 nm": 59, "550 nm": 65, "633 nm": 59, "650 nm": 59}, "permittivity_at_633_nm": {"ε1": -3.6, "ε2": 23}, "dip_in_reflectance": {"wavelength_nm": 630, "reflectance_percent": 59}, "interband_ε2": {"0.5 eV": 69, "0.75 eV": 49, "1 eV": 37, "1.25 eV": 38, "1.5 eV": 33, "2 eV": 23, "3 eV": 13, "5 eV": 5.7}, "plasmonic_quality_−ε1/ε2_at_633_nm": 0.16, "colour_CIELAB": {"L*": 83, "a*": -3, "b*": 3, "C*": 4}, "sunlight_absorbed_by_an_opaque_piece_percent": 35, "daylight_through_a_10_nm_film_percent": 20, "width_of_hyperbolic_range_eV": 0.0, "absorption_of_a_small_sphere_in_water_um2_per_um3": {"400 to 700 nm": 15, "700 to 1350 nm": 4.2}, "mean_interband_ε2_from_800_to_2500_nm": 44}, "structure": {"cell": {"a": 6.452, "c": 4.054}, "sites": [["Mg", "3f", 0.4224, 0, 0], ["Ir", "1a", 0, 0, 0], ["Ir", "2d", "1/3", "2/3", 0.5], ["Al", "3g", 0.7517, 0, 0.5]], "relaxed_in": "r²SCAN", "starting_structure": "a calculated one from the Alexandria database"}, "ground_state": {"method": "r²SCAN", "program": "dft", "energy_above_hull_meV_per_atom": 110, "magnetic_order": "none"}, "notes_on_the_results": {"notes": ["The free electrons' plasma energy is 4.75 eV (4.6 across c and 5.1 along c). The plasmon is given for light polarised along c, where the crystal conducts best. That polarisation's ε₁ first rises through zero at 6.79 eV, but with an ε₂ of 2.7 that is too damped to count as a plasmon. With such a loss a zero counts only if its width is under a fifth of its energy, and this one's width is 2.44 eV. The lowest zero that is sharp, or has little loss, is the plasmon at 17.97 eV. By axis, the lowest plasmons are: 7.09 eV across c and none under 8 eV (a zero at 6.79 eV is too damped) along c.", "For light polarised along c, the ε₂ of the transitions between bands is already over 1 at 0.3 eV, the lowest energy that is looked at, so no onset is given. A clear window, in which it stays under 1 just above the plasmon, is looked for only where the plasmon lies under 5 eV.", "At 633 nm, depending on the polarisation, it reflects 60% across c and 57% along c, a contrast of 3 points.", "The absorption of a small sphere of it in water has no strong, clear peak between 0.5 and 5 eV, but rises to 90 μm² per μm³ by 5 eV. The sphere's plasmon needs ε₁ near −3.5 and a small ε₂.", "From 6.80 eV to 7.09 eV, ε₁ is negative for one polarisation and positive for another, and that is the widest of several such stretches. But to count as hyperbolic it has to be larger in size than ε₂ in both, and no such range is 0.05 eV wide. Within that stretch it comes nearest at 7.02 eV, where ε is −0.33 + 2.5i across c and 0.36 + 2.6i along c."]}, "run_times": {"this_property": ["r²SCAN single point with independent-particle optics (9 atoms, 539 k-points, 107 bands, k·p interpolation between the k-points): 80 s on 4 vCPUs (Intel Xeon)."]}}